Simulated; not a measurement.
{"formula": "BaB2Se6", "space_group": "Cmce", "property": "point defect", "of": {"defect": "Cl on Se's site", "site": ["Se", "16g", 0.208, 0.1853, 0.5921]}, "method": {"name": "DD-RSH-CAM supercell at one k-point, with the atoms held where r²SCAN left them after a search in PBEsol, and corrected for its size", "program": "VASP 6.6.1, with our DFT code for the band gap and the permittivities, and pydefect 0.10.1 for the correction", "known_error": "Seventeen donors' levels were 0.19 eV from measured ones on average, but the six deeper than 0.1 eV were 0.4 off and the worst 1.7."}, "notes": ["Only the nearest neighbours are listed, so longer bonds may be left out.", "The remaining notes are on the crystal's structure and ground state.", "The gap in r²SCAN is typically 20 to 30% too narrow, by our tests."], "caution": "Some of these results are doubtful; see the notes after them.", "structure": {"cell": {"a": 11.398, "b": 7.715, "c": 10.515}, "sites": [["Ba", "4a", 0, 0, 0], ["B", "8d", 0.3867, 0, 0], ["Se", "8f", 0, 0.0993, 0.3634], ["Se", "16g", 0.208, 0.1853, 0.5921]], "relaxed_in": "r²SCAN", "starting_structure": "a measured one from the Crystallography Open Database"}, "values": {"host_band_gap_eV": 3.21, "stable_charges": [1, 0, -1], "transition_levels": [{"charges": "+1/0", "above_valence_band_eV": 1.3, "below_conduction_band_eV": 1.92}, {"charges": "0/-1", "above_valence_band_eV": 1.34, "below_conduction_band_eV": 1.88}]}, "ground_state": {"method": "r²SCAN", "program": "our DFT code", "energy_above_hull_meV_per_atom": 4, "magnetic_order": "none"}, "notes_on_the_results": {"notes": ["Charges from +1 to −1 were calculated, in a supercell of 54 atoms whose images lie 10.5 Å apart. There, at one mean-value k-point, away from Γ, VASP relaxed twelve defect structures with PBEsol, and then, with r²SCAN, the best at each charge that the defect held. A relaxation stops, often at its first step in the second functional, once it is predicted to gain under 4 meV more in the first or 8 meV in the second, and that gain is counted. One that runs out of steps may have up to 50 meV left. The size correction (after Kumagai and Oba) uses a static permittivity taken as 10.9 to 18.0 by axis. In our DFT code's perturbation theory with r²SCAN a polar vibration is too near zero in frequency to fix the permittivity, and that vibration is taken as real and very soft. Of two sites it is on the one that is lowest at a charge of +1, by 0.01 eV in PBEsol. Its other charges were started only there, and on another site its levels may differ.", "VASP then ran DD-RSH-CAM on three of the defect's structures and on the perfect cell, with the atoms held. Those are the states that were stable in r²SCAN or might become so, and the hybrid hasn't tested any other charge. The valence-band top is the perfect cell's highest level, moved by r²SCAN's step from its k-point to the true top, and the gap of 3.2 eV is DD-RSH-CAM's by our DFT code. DD-RSH-CAM's share of exact exchange falls from 100% at short range to 18% at long range, which is the inverse of the crystal's electronic permittivity, and is half way between at 0.4 Å.", "As the Fermi level rises through the gap, the defect's charge goes from +1 to 0, then −1. (+1/0) lies 1.30 eV above the valence-band top and 1.92 eV below the conduction-band bottom. (0/−1) lies 1.34 eV above the valence-band top and 1.88 eV below the conduction-band bottom.", "Counting from the valence-band top, the study from r²SCAN's energies, in HSE06's gap of 2.7 eV, has (+1/0) at 0.91 eV; (0/−1) at 1.04 eV. That puts (+1/0) 1.80 eV and (0/−1) 1.67 eV below HSE06's conduction-band bottom.", "At a charge of +1, it has 1 B at 1.88 Å, where Se had 1 B at 2.04 Å and 1 Se at 2.38 Å (of which 1 Se is now 3.08 Å away), and one Se atom has moved 0.9 Å away from the defect's site. At a charge of 0, with one unpaired electron and 67% of the atoms' spin on one Se, it has 1 B at 1.87 Å, where Se had 1 B at 2.04 Å and 1 Se at 2.38 Å (of which 1 Se is now 2.98 Å away), and lies 0.3 Å off the site. At a charge of −1, it has 1 B at 1.85 Å, where Se had 1 B at 2.04 Å and 1 Se at 2.38 Å (of which 1 Se is now 3.21 Å away), and lies 0.6 Å off the site.", "At a charge of +1, DD-RSH-CAM leaves a force of 0.7 eV/Å, net of any in the perfect cell, on an atom, so that state might gain up to some tenths of an eV by relaxing.", "The charge 0 is stable by only 0.02 eV, which is within this method's error, so it may not be stable at all."]}, "run_times": {"this_property": ["Our DFT code, r²SCAN DFPT permittivity and Born charges with their ground state (18 atoms, 32 k-points, further k-points of its own for the field's response): 66 s on 16 vCPUs (AMD EPYC).", "Our DFT code, RPA@r²SCAN dielectric matrix at one q-point with its ground state (18 atoms, 2 k-points, 1,929 empty bands, 150 eV screening cutoff): 74 s on 16 vCPUs (AMD EPYC).", "Our DFT code, DD-RSH-CAM single point (18 atoms, 24 k-points): 2.3 min on 16 vCPUs (AMD EPYC).", "Our DFT code, DD-RSH-CAM's screened stand-in single point with band energies (18 atoms, 24 k-points, bands at 3 k-points): 4.2 min on 16 vCPUs (AMD EPYC).", "Our DFT code, r²SCAN single point, 2 runs (18 atoms): 11 s (24 k-points) and 25 s (96 k-points) on 4 vCPUs (AMD EPYC).", "Our DFT code, HSE06 single point with band energies (18 atoms, 24 k-points, bands at 3 k-points): 4.5 min on 16 vCPUs (AMD EPYC).", "Our DFT code, r²SCAN single point with band energies (18 atoms, 63 k-points, bands at 4 k-points): 19 s on 4 vCPUs (AMD EPYC).", "Our DFT code, r²SCAN DFPT Γ-point phonons, permittivity and Born charges with their ground state (18 atoms, 32 k-points, further k-points of its own for the field's response): 1.8 min on 16 vCPUs (AMD EPYC).", "Our DFT code, r²SCAN DFPT Γ-point phonons with their ground state (18 atoms, 144 k-points): 2.5 min on 16 vCPUs (AMD EPYC).", "pydefect, finite-size charge corrections, 13 runs: 2 s each on 4 vCPUs (Intel Xeon), summing to 26 s.", "Its runs, timed or not, include those on the perfect crystal, and the semilocal search for the defect's structures."]}}